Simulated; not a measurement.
{"step": "CH2C(CH2)CH2O* → CH2C(CH2)CHO* + H*", "face": "Ru(0001)", "about": "Part of a network of reactions for the thermal atomic layer deposition of Ru on itself. The slab was cut from the crystal at rev-vdW-DF2's lattice (a = 2.711, c = 4.276 Å), and is 6.4 Å thick, with its lowest 50% of atoms held. In rev-vdW-DF2's tests of this slab with Cl, CO and an adatom, a finer k-mesh than the energies' moved an energy of adsorption by up to 0.01 eV (0.5%), a wider cell (where the site was the same) by 0.01 eV (0.6%), and more held layers by 0.07 eV (3.3%), where the percentages are of those energies' mean size.", "method": "Plane-wave PAW DFT in our DFT code. rev-vdW-DF2 made the structures and vibrations, from starts that learned potentials proposed, and r²SCAN+rVV10, optB88-vdW and RPBE are single points on those structures. optB88-vdW is close kin to rev-vdW-DF2, so their agreement shows little, and RPBE has no dispersion, so it binds large fragments too weakly. A star marks what is adsorbed. Each fragment is alone in its cell on a clean face, where a film that grows is crowded and rough. Energies are electronic, with no zero-point energy unless they say so. The slab is Ru64, with its lowest 32 atoms held, in a cell of 1.02 nm² by 22.5 Å, with a dipole correction. Its k-mesh is 2×2 shifted for structures and 3×3 shifted for energies, which are extrapolated from a Gaussian smearing of 0.2 eV. Each energy had a search for lower electronic states. rev-vdW-DF2's also tested for a magnet, and the other methods have spin only where it found one. Wavenumbers are with the slab held still, so by the reduced mass the stretch of a bond to one of its atoms is too low, by up to about half where that atom is much the lighter. Reactants and products are each at their lowest found, and apart, from runs that aren't among those timed here. Atoms count as bonded within 1.22 times the sum of their covalent radii plus 0.1 Å, and hollows of different stacking aren't told apart.", "search": "The learned potential PET-MAD began 18 scans and 40 guesses with the bonds half made, and refined the lowest, which it also tried at 24 other places. Another learned potential climbed from 32 copies of the lowest tops. DFT tried 2 of the lowest paths, and a lower one may exist. Moves between sites and conformers are taken to be faster than the step. One calculator jumped between all these structures, which is the likely cause of any warning on its trajectory's energy.", "known_errors": ["Against 15 barriers of small molecules on Ru, Rh, Ir and NiAl, derived from measurements (three are those of functionals that match molecular beams, one of them RPBE), the mean absolute error was 0.41 eV (46% of the mean size) in rev-vdW-DF2, 0.50 (55%) in r²SCAN+rVV10, 0.35 (39%) in optB88-vdW and 0.16 (18%) in RPBE. On average rev-vdW-DF2 put the 7 from the gas 0.56 eV (77%) too low, the 5 splittings on the surface 0.29 eV (31%) too low and the 3 recombinations 0.28 eV (22%) too high. In rev-vdW-DF2, 29 differences between them of over 0.2 eV (0.87 on average) were 58% off, and 86% had the right sign. So rev-vdW-DF2 missed our pass mark (0.2 eV and 25%, with differences under 50% off and 85% right in sign). RPBE met it. Trends between faces are barely tested. No measured case had a halogen, a precursor or a large ligand, or was on Mo or a silicide.", "A random 162 steps were searched again on PET-MAD alone, about three times as hard and from another seed. In rev-vdW-DF2 its top was over 0.1 eV lower (about 14% of a typical barrier) in 24, and that much higher in 11. Only 10 of the lower ones were converged saddles that lead to the products, and those were at most 0.5 eV lower.", "As a test of the program alone, VASP made r²SCAN+rVV10 single points on the same structures for 1099 steps of smaller fragments without spin. Its barriers differed from our DFT code's by a mean 0.004 eV (0.6% of their mean size), and by at most 0.03."], "outcome": "The top is a saddle that was converged on DFT's forces, with a negative curvature along its mode. DFT relaxations from its two sides gave the structures before and after it. Those could stop at 0.05 eV/Å, so either may be a shelf and no true minimum.", "top_above_the_reactants_eV": {"rev-vdW-DF2": 0.43, "r²SCAN+rVV10": 0.47, "optB88-vdW": 0.38, "RPBE": 0.31, "range": "0.16 eV, 40% of their mean size (0.09 eV without RPBE)"}, "reaction_energy_eV": {"rev-vdW-DF2": -0.38, "r²SCAN+rVV10": -0.37, "optB88-vdW": -0.42, "RPBE": -0.43, "range": "0.06 eV, 15% of their mean size (0.05 eV without RPBE)", "signs": "agree"}, "rates": {"about": "By transition-state theory, at kT/h over the highest in free energy of the top and the two sides, with no tunnelling, diffusion or count of equivalent paths. Where two fragments meet, a constant is per site, and is to be multiplied by both coverages. The adsorbate's atoms vibrate harmonically on a rigid slab, with imaginary modes and those under 50 cm⁻¹ raised to that, which understates the entropy of what is loosely bound.", "°C": [200, 300, 400], "forward": {"rev-vdW-DF2_zero_point_change_to_the_top_eV": -0.09, "rev-vdW-DF2_prefactor_over_the_top_at_300_°C_per_s": "1.3e+13", "log10_rate_constant_per_s": {"rev-vdW-DF2": [9.4, 10.1, 10.6], "r²SCAN+rVV10": [9.0, 9.7, 10.3], "optB88-vdW": [9.9, 10.5, 10.9], "RPBE": [10.6, 11.1, 11.5], "range": [1.6, 1.4, 1.2], "range_without_RPBE": [0.9, 0.8, 0.6]}}, "backward": {"rev-vdW-DF2_zero_point_change_to_the_top_eV": -0.01, "rev-vdW-DF2_prefactor_over_the_top_at_300_°C_per_s": "1.1e+13", "log10_rate_constant_per_s": {"rev-vdW-DF2": [4.5, 6.0, 7.1], "r²SCAN+rVV10": [4.1, 5.7, 6.9], "optB88-vdW": [4.5, 6.0, 7.1], "RPBE": [5.2, 6.6, 7.6], "range": [1.1, 0.9, 0.7], "range_without_RPBE": [0.4, 0.3, 0.2]}}}, "in_rev-vdW-DF2": {"apart": {"CH2C(CH2)CH2O*": "C to 3 Ru (×2); C to 1 Ru; O to 2 Ru", "CH2C(CH2)CHO*": "C to 1 Ru (×3); O to 1 Ru", "H*": "H to 3 Ru"}, "along_the_path": {"before": {"eV_against_the_top_on_the_structures_mesh": -0.1, "parting_C8–H10_Å": 1.21, "bonded": "C to 1 Ru (×3); H to 1 Ru; O to 1 Ru"}, "top": {"eV_against_the_top_on_the_structures_mesh": 0.0, "parting_C8–H10_Å": 1.49, "bonded": "C to 1 Ru (×4); H to 1 Ru; O to 1 Ru"}, "after": {"eV_against_the_top_on_the_structures_mesh": -0.69, "parting_C8–H10_Å": 2.58, "bonded": "C to 1 Ru (×4); H to 3 Ru; O to 1 Ru"}}, "at_the_top": {"bonds_to_the_slab_Å": {"C1–Ru(s)": [2.18], "C4–Ru(s)": [2.45], "C5–Ru(s)": [2.17], "C8–Ru(s)": [2.32], "H10–Ru(s)": [1.7], "O11–Ru(s)": [2.06]}, "own_bonds_Å": {"C1–C4": 1.46, "C4–C5": 1.43, "C4–C8": 1.5, "C8–O11": 1.35}, "bader_charge_e": -0.74, "bader_charges_e": {"C1": -0.15, "C4": -0.09, "C5": -0.15, "C8": 0.53, "O11": -1.02}, "work_function_eV": {"clean": 5.3, "with_it": 4.72}, "d_band_centre_of_the_bonded_atoms_when_clean_eV": -1.46, "largest_move_of_a_slab_atom_Å": 0.08, "wavenumbers_cm-1": "770i 103 104 146 287 315 350 387 403 496 553 573 614 654 719 827 879 928 960 989 1050 1115 1220 1275 1292 1408 1413 1780 2865 2961 2995 3034 3078", "structure_Å": "C1 0.00 0.00 2.18; H2 0.17 0.96 2.68; H3 0.69 -0.78 2.54; C4 -1.40 -0.40 2.10; C5 -2.47 0.56 2.18; H6 -2.19 1.56 2.53; H7 -3.43 0.19 2.55; C8 -1.78 -1.85 2.19; H9 -1.35 -2.31 3.11; H10 -0.80 -2.76 1.54; O11 -3.08 -2.19 2.02; Ru(s) 0.31 0.32 0.05; Ru(s) -2.42 0.40 0.02; Ru(s) -1.03 -2.05 0.01; Ru(s) -3.72 -2.04 0.07"}}, "run_times": ["a search for a fragment's poses with the learned potential PET-MAD (75 atoms): 198 s on 16 vCPUs (AMD EPYC).", "a search for a step's saddles with the learned potential PET-MAD (75 atoms): 376 s on 16 vCPUs (AMD EPYC).", "rev-vdW-DF2 search for a saddle and its ends in our DFT code, with the learned potential PET-MAD choosing the steps (75 atoms): 606 s on 16 vCPUs (AMD EPYC).", "rev-vdW-DF2 relaxation of a slab in our DFT code (64 atoms): 29 s on 16 vCPUs (AMD EPYC).", "rev-vdW-DF2 single point on a slab in our DFT code, with a search for lower electronic states, 3 runs (64 to 75 atoms): 16 to 310 s each on 16 vCPUs (AMD EPYC).", "r²SCAN+rVV10 single point on a slab in our DFT code, with a search for lower electronic states, 2 runs (64 to 75 atoms): 124 to 130 s each on 16 vCPUs (AMD EPYC).", "optB88-vdW single point on a slab in our DFT code, with a search for lower electronic states, 2 runs (64 to 75 atoms): 32 to 50 s each on 16 vCPUs (AMD EPYC).", "RPBE single point on a slab in our DFT code, with a search for lower electronic states, 2 runs (64 to 75 atoms): 24 to 30 s each on 16 vCPUs (AMD EPYC).", "searches for saddles and their ends with a learned potential, and not DFT (75 atoms): 16 s on one shared H100.", "rev-vdW-DF2 force constants of an adsorbate by finite differences in our DFT code, 2 runs (75 atoms): 372 to 483 s each on 16 vCPUs (AMD EPYC)."]}